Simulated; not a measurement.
{"formula": "Ni7AlSi2", "space_group": "I4/mmm", "property": "optical response and colour of a metal", "method": {"name": "r²SCAN", "program": "dft", "known_error": "In our tests on 21 metals, its reflectance near 633 nm missed the measured one by 4 percentage points in the median, but by 19 to 28 in copper, TiN and AuAl₂, and in an earlier test by 38 in VN."}, "notes": ["The spectrum is that of independent particles, without local fields or spin–orbit coupling. The free electrons' damping isn't calculated, but taken as 0.1 eV. The transitions between bands are smeared by 0.1 eV, and their lifetimes, which would smooth peaks and dips, are left out.", "A reflectance is a flat surface's at normal incidence, and the colour is that of its mirror reflection in daylight. They and ε are means over polarisations. The film is free-standing and has that mean ε, and the sunlight is AM1.5G. The sphere is far smaller than the wavelength, and a value for a range is a mean over photon energy.", "The lowest plasmon is taken as the first energy at which ε₁ rises through zero with an ε₂ under 2, or under 5 if that zero is sharp. The strongest peak of energy loss can lie far higher. Over 8 eV ε₁ often grazes zero, so the plasmon can be many eV wide, and another zero could have counted. Its energy hasn't been tested against measurement."], "values": {"unscreened_plasma_energy_of_free_electrons_eV": 3.57, "least_unscreened_plasma_energy_over_polarisations_eV": 3.36, "polarisation_of_plasmon_and_onset": "along c", "lowest_plasmon_eV": 18.19, "interband_onset_eV": null, "reflectance_percent": {"450 nm": 50, "550 nm": 60, "633 nm": 64, "650 nm": 65}, "permittivity_at_633_nm": {"ε1": -9.7, "ε2": 18}, "interband_ε2": {"0.5 eV": 126, "0.75 eV": 52, "1 eV": 56, "1.25 eV": 43, "1.5 eV": 32, "2 eV": 17, "3 eV": 10, "5 eV": 6.8}, "plasmonic_quality_−ε1/ε2_at_633_nm": 0.55, "colour_CIELAB": {"L*": 82, "a*": 0, "b*": 9, "C*": 9}, "sunlight_absorbed_by_an_opaque_piece_percent": 36, "daylight_through_a_10_nm_film_percent": 28, "width_of_hyperbolic_range_eV": 0.0, "absorption_of_a_small_sphere_in_water_um2_per_um3": {"400 to 700 nm": 21, "700 to 1350 nm": 3.8}, "mean_interband_ε2_from_800_to_2500_nm": 55}, "structure": {"cell": {"a": 3.656, "c": 17.44}, "sites": [["Ni", "2a", 0, 0, 0], ["Ni", "4d", 0, 0.5, 0.25], ["Ni", "8g", 0, 0.5, 0.0972], ["Al", "2b", 0, 0, 0.5], ["Si", "4e", 0, 0, 0.1716]], "relaxed_in": "r²SCAN", "starting_structure": "a calculated one from the Alexandria database"}, "ground_state": {"method": "r²SCAN", "program": "dft", "energy_above_hull_meV_per_atom": 85, "magnetic_order": "none"}, "notes_on_the_results": {"notes": ["The free electrons' plasma energy is 3.57 eV (3.4 across c and 3.9 along c). The plasmon is given for light polarised along c, where the crystal conducts best. That polarisation's ε₁ first rises through zero at 0.83 eV, but with an ε₂ of 45 that is too damped to count as a plasmon. The lowest zero that is sharp, or has little loss, is the plasmon at 18.19 eV.", "Up to 8 eV, the mean ε₂ of the transitions between bands has a local peak of 127 at 0.5 eV. For light polarised along c, the ε₂ of the transitions between bands is already over 1 at 0.3 eV, the lowest energy that is looked at, so no onset is given. A clear window, in which it stays under 1 just above the plasmon, is looked for only where the plasmon lies under 5 eV.", "At 633 nm, depending on the polarisation, it reflects 62% across c and 68% along c, a contrast of 5 points by the unrounded values.", "The absorption of a small sphere of it in water has no strong, clear peak between 0.5 and 5 eV, but rises to 69 μm² per μm³ by 5 eV. The sphere's plasmon needs ε₁ near −3.5 and a small ε₂.", "From 7.09 eV to 7.48 eV, ε₁ is negative for one polarisation and positive for another, and that is the widest of several such stretches. But to count as hyperbolic it has to be larger in size than ε₂ in both, and no such range is 0.05 eV wide. Within that stretch it comes nearest at 7.28 eV, where ε is 0.14 + 4.6i across c and −0.49 + 4.1i along c."]}, "run_times": {"this_property": ["r²SCAN single point with independent-particle optics (10 atoms, 576 k-points, 145 bands, k·p interpolation between the k-points): 2.1 min on 4 vCPUs (AMD EPYC)."]}}